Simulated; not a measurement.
{"formula": "TlIn5Se7", "space_group": "P2_1/m", "property": "relaxed structure and formation energy", "method": {"name": "r²SCAN+rVV10", "program": "our DFT code"}, "notes": ["A learned potential took the relaxation's first steps, and DFT finished it. No distortion of lower symmetry was looked for, except any that an order of spins or orbitals brings, so the crystal may be unstable against one.", "The values with spin–orbit coupling rest on a further run, with no atom moved. All the others leave it out. In our tests on six compounds, our DFT code and VASP differed by 0.01 eV per atom on average in the coupling's effect on the formation energy.", "The hull is built from a list of measured and predicted phases of these elements, in the same method. Most of those were relaxed by a learned potential and then loosely by DFT, which in a few left the potential's cell as it was.", "Without spin–orbit coupling, which lowers free atoms of Tl, Pb, Bi and Po, the cohesive energy is too high.", "A label such as In1 counts that element's sites, in the structure's order.", "The formation energy is relative to hcp Tl, fcc In and trigonal Se.", "Our list of phases has no other structure of this formula, so none was compared."], "caution": "Some of these results are doubtful; see the notes after them.", "structure": {"cell": {"a": 9.469, "b": 4.068, "c": 17.877, "beta": 100.91}, "sites": [["Tl", "2e", 0.0241, 0.25, 0.228], ["In", "2e", 0.1708, 0.25, 0.034], ["In", "2e", 0.4342, 0.25, 0.3771], ["In", "2e", 0.4822, 0.25, 0.8973], ["In", "2e", 0.68, 0.25, 0.3131], ["In", "2e", 0.8525, 0.25, 0.5468], ["Se", "2e", 0.2612, 0.25, 0.7727], ["Se", "2e", 0.3366, 0.25, 0.5067], ["Se", "2e", 0.3792, 0.25, 0.1568], ["Se", "2e", 0.6705, 0.25, 0.0336], ["Se", "2e", 0.7421, 0.25, 0.6776], ["Se", "2e", 0.9436, 0.25, 0.4083], ["Se", "2e", 0.9704, 0.25, 0.9085]], "relaxed_in": "r²SCAN+rVV10", "before_relaxation": {"source": "a measured one from the Crystallography Open Database", "space_group": "P2_1/m", "cell": {"a": 9.453, "b": 4.067, "c": 17.778, "beta": 100.99}, "sites": [["Tl", "2e", 0.0225, 0.25, 0.2283], ["In", "2e", 0.1695, 0.25, 0.0343], ["In", "2e", 0.4332, 0.25, 0.3768], ["In", "2e", 0.485, 0.25, 0.8963], ["In", "2e", 0.6778, 0.25, 0.313], ["In", "2e", 0.853, 0.25, 0.5472], ["Se", "2e", 0.2629, 0.25, 0.7725], ["Se", "2e", 0.3366, 0.25, 0.5069], ["Se", "2e", 0.3778, 0.25, 0.1579], ["Se", "2e", 0.6702, 0.25, 0.0335], ["Se", "2e", 0.7435, 0.25, 0.678], ["Se", "2e", 0.9428, 0.25, 0.4083], ["Se", "2e", 0.9712, 0.25, 0.9082]]}}, "values": {"formation_energy_eV_per_atom": -0.676, "energy_above_hull_meV_per_atom": 0, "cohesive_energy_eV_per_atom": 3.33, "band_gap_eV": 0.47, "gap_is_direct": true, "least_direct_gap_eV": 0.47, "density_g_per_cm3": 6.54, "volume_Å3_per_atom": 26.0, "magnetic_order": "none", "formation_energy_with_spin_orbit_eV_per_atom": -0.663, "band_gap_with_spin_orbit_eV": 0.45, "least_direct_gap_with_spin_orbit_eV": 0.45, "dimensions_of_bonding": 3, "is_polar": false, "nearest_neighbours_Å": {"In–Se": 2.65, "Tl–Se": 3.19}, "neighbours": {"Tl": "8 Se at 3.19 to 3.81 Å [1 more Se at 4.35 Å]", "In1, In3 and In5": "6 Se at 2.65 to 2.92 Å [InSe₆ octahedron, uneven bonds, angles 85 to 98°]", "In2": "5 Se (1 at 2.65, 2 at 2.69 and 2 at 3.38 Å) and 1 In at 2.78 Å [1 more Se at 3.87 Å]", "In4": "3 Se (2 at 2.67 and 1 at 2.74 Å) and 1 In at 2.78 Å [InSe₃, with angles of 95 and 99°]", "Se1, Se5 and Se7": "3 In at 2.65 to 2.75 Å and 2 Tl at 3.19 to 3.38 Å", "Se2": "5 In (1 at 2.65, 2 at 2.76 and 2 at 3.38 Å)", "Se3": "3 In (1 at 2.66 and 2 at 2.70 Å) and 1 Tl at 3.81 Å", "Se4": "5 In (1 at 2.73, 2 at 2.90 and 2 at 2.92 Å)", "Se6": "4 In (1 at 2.74, 1 at 2.77 and 2 at 2.81 Å) and 1 Tl at 3.45 Å"}, "shortest_distances_of_other_pairs_Å": {"Tl–In": 3.85}, "lowest_mixture_of_other_formulas": [{"formula": "TlIn5Se8", "space_group": "C2/m", "share_of_atoms": 0.538, "formation_energy_eV_per_atom": -0.671, "structure_is_from": "the Materials Project"}, {"formula": "InSe", "space_group": "R3m", "share_of_atoms": 0.308, "formation_energy_eV_per_atom": -0.654, "structure_is_from": "the Materials Project"}, {"formula": "TlInSe2", "space_group": "I4/mcm", "share_of_atoms": 0.154, "formation_energy_eV_per_atom": -0.666, "structure_is_from": "the Materials Project"}], "energy_above_that_mixture_meV_per_atom": -11}, "measured": ["Measured at an unlisted temperature: a = 9.453 Å, b = 4.067 Å, c = 17.778 Å and β = 100.99° (Zeitschrift für Kristallographie 211, 51, 1996; COD 8104063). The relaxed volume is 0.8% larger. In the measured cell, the relaxed fractional coordinates put every atom within 0.04 Å of its measured place.", "Measured: volume 25.80 Å³/atom (diffraction)."], "notes_on_the_results": {"notes": ["With a gap as narrow as this crystal's, r²SCAN+rVV10 can put the wrong valley lowest, as it does in Ge.", "Through its 8 Se, Tl shares faces with 2 Tl and 2 In, edges with 3 In, and corners with 13 In. Through its 3 to 6 Se, each In shares a face with 0 to 1 Tl, edges with 0 to 2 Tl and 0 to 7 In, and corners with 1 to 4 Tl and 2 to 7 In (In–Se–In 99 to 179°).", "No moments survive from a start with parallel spins.", "The band gap is direct, at the zone-boundary point k = (0, 0, 0.5). Here k is in the reciprocal axes of the conventional cell.", "Spin–orbit coupling changes the gap by at most a third, and on average narrows the direct gaps by under a third of the least one, so the bands are taken not to be inverted by it. Its band edges weren't searched for again with spin–orbit coupling, so its gap with that may be too wide.", "In r²SCAN+rVV10, a gap as narrow as this crystal's is often half the real one, or less."], "on_the_method": {"known_error": "On compounds with a large volume per atom in our tests, it missed measured formation enthalpies by 0.06 eV per atom and volumes by 1.7% on average. Its competing phases and elements may have used any of our builds. Put on one zero, their energies agreed within 0.13 meV per atom in nine of ten, but about one magnetic run in fifty ended in another state."}}, "run_times": {"relaxation_and_ground_state": ["The learned potential PET-MAD, first guess at the structure, which DFT may not use (26 atoms): 13 s on 4 vCPUs (AMD EPYC).", "Our DFT code, r²SCAN+rVV10 single point, 2 runs (26 atoms): 38 s (18 k-points) and 40 s (12 k-points, spin-polarised) on 4 vCPUs.", "Our DFT code, r²SCAN+rVV10 relaxation (26 atoms, 30 k-points, 9 steps): 6 s on one H100 GPU.", "Our DFT code, r²SCAN+rVV10 relaxation (26 atoms, 60 k-points, 2 steps): 26 s on 16 vCPUs (Intel Xeon).", "Our DFT code, r²SCAN+rVV10 single point with band energies (26 atoms, 36 k-points, bands at 86 k-points): 4 s on one H100 GPU.", "Our DFT code, r²SCAN+rVV10 single point with band energies (26 atoms, 36 k-points, bands at 18 k-points): 58 s on 4 vCPUs (Intel Xeon 6975P-C).", "Our DFT code, r²SCAN+rVV10+SOC single point with band energies (26 atoms, 18 k-points, bands at 13 k-points): 44 s on 16 vCPUs (Intel Xeon).", "Together these used 29 vCPU-minutes and 9 s of an H100."]}}